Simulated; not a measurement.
{"formula": "SrZnGe2O6", "space_group": "C2/c", "property": "band gap under pressure", "method": {"name": "r²SCAN, from cells of slightly less and more volume with the shape and atoms relaxed, at 0 K", "program": "dft", "known_error": "In our tests of r²SCAN on nine mostly stiff crystals without moments, the gap's dE/d ln V was on average 1.0 eV from the measured one and its dE/dP 7 meV per GPa, though a soft crystal's error per GPa can be many times that."}, "notes": ["The remaining notes are on the crystal's structure and ground state.", "The gap in r²SCAN is typically 20 to 30% too narrow, by our tests."], "caution": "Some of these results are doubtful; see the notes after them.", "structure": {"cell": {"a": 10.23, "b": 10.454, "c": 5.773, "beta": 110.64}, "sites": [["Sr", "4e", 0, 0.1131, 0.25], ["Zn", "4e", 0, 0.7703, 0.25], ["Ge", "8f", 0.1912, 0.4209, 0.1859], ["O", "8f", 0.1077, 0.278, 0.077], ["O", "8f", 0.1265, 0.0899, 0.697], ["O", "8f", 0.1441, 0.4628, 0.4464]], "relaxed_in": "r²SCAN", "starting_structure": "a calculated one from the Alexandria database"}, "values": {"gap_slope_with_pressure_meV_per_GPa": 23.6, "gap_slope_with_log_volume_eV": -1.49, "least_direct_gap_slope_with_log_volume_eV": null, "hydrostatic_bulk_modulus_GPa": 63.4}, "ground_state": {"method": "r²SCAN", "program": "dft", "energy_above_hull_meV_per_atom": 67, "band_gap_eV": 3.5, "magnetic_order": "none"}, "notes_on_the_results": {"notes": ["With 2% less and more volume (steps of 0.02 in ln V), and the shape and atoms relaxed, the pressure changes by +1.36 and −1.18 GPa, which is a bulk modulus of 63.4 GPa. Each 1% of volume changes a by 0.77%, b by 0.03% and c by 0.39%, and the angles too.", "The r²SCAN gap changes by +30 meV when squeezed and by −30 meV when stretched, so dE/d ln V is −1.49 eV and dE/dP is 23.6 meV per GPa.", "The least direct gap changes by +4 meV when squeezed and by −14 meV when stretched. Those make no single slope. The squeezed side alone gives a dE/d ln V of −0.21 eV and the stretched side −0.71, and neither counts as a result.", "Its elastic constants didn't settle whether the structure is mechanically stable, and these results are for it with its symmetry kept."]}, "run_times": {"this_property": ["r²SCAN relaxation in a fixed cell, 7 runs (20 atoms, 144 k-points): from 15 s (2 steps) to 26 s (5 steps) on 16 vCPUs (AMD EPYC), summing to 2.6 min.", "r²SCAN single point with band energies, 3 runs (20 atoms, 36 k-points): from 10 s to 13 s (both of those: bands at 61 k-points) on 16 vCPUs (AMD EPYC), summing to 34 s.", "Together these used 50 vCPU-minutes."]}}